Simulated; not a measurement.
{"formula": "TiPd5Zn4", "space_group": "P4/mmm", "property": "magnetic ground state among collinear orders", "method": {"name": "r²SCAN", "program": "dft", "known_error": "On metals with no moment on V to Ni or in an f shell in our tests, it told rightly whether a magnet has a net moment or is an antiferromagnet in 4 of 7, gave moments to 7 of 18 that have no magnetic order, and made weak magnets' moments several times too large. Its competing phases and elements may have used any of our builds. Put on one zero, their energies agreed within 0.13 meV per atom in nine of ten, but about one magnetic run in fifty ended in another state."}, "notes": ["The moments are spins alone, and a site's is that within a sphere whose radius is about 0.4 of its atom's shortest bond.", "r²SCAN can give a metal moments that are too large, or that the real one lacks, and can choose the wrong order."], "caution": "Some of these results are doubtful; see the notes after them.", "values": {"magnetic_order": "antiferromagnetic", "kind_of_order_is_decided_in_this_method": false, "net_moment_μB_per_formula_unit": 0.0, "site_moments_μB": {"Ti": [0.62, -0.62]}, "list_of_orders": [{"order": "parallel spins", "energy_meV_per_magnetic_atom": 0}, {"order": "the ground state's order (spins opposed in none of the Ti–Ti pairs at 2.88 Å and all at 17.16 Å)", "energy_meV_per_magnetic_atom": 3.1}, {"order": "spins opposed in 1/4 of the Ti–Ti pairs at 2.88 Å and all at 17.16 Å", "energy_meV_per_magnetic_atom": 18.4}, {"order": "spins opposed in 1/4 of the Ti–Ti pairs at 2.88 Å and none at 17.16 Å", "energy_meV_per_magnetic_atom": 18.6}]}, "structure": {"cell": {"a": 2.88, "c": 17.155}, "sites": [["Ti", "1a", 0, 0, 0], ["Pd", "1d", 0.5, 0.5, 0.5], ["Pd", "2h", 0.5, 0.5, 0.1086], ["Pd", "2h", 0.5, 0.5, 0.3046], ["Zn", "2g", 0, 0, 0.2072], ["Zn", "2g", 0, 0, 0.4024]], "relaxed_in": "r²SCAN", "starting_structure": "a calculated one from the Alexandria database"}, "ground_state": {"method": "r²SCAN", "program": "dft", "energy_above_hull_meV_per_atom": 17}, "notes_on_the_results": {"notes": ["By their coarse meshes of k-points, the list's energies can be several meV off.", "The magnetic order is undecided, since the lowest states are too close to rank with confidence. One of them has a net moment of 0.8 μB per formula unit, and the values are for another. Spins are parallel out to 16.79 Å, and opposed in all of the Ti–Ti pairs at 17.16 Å and in none at 17.28 Å. The spins form alternating (001) layers, 17.2 Å apart.", "This is the lowest state found from ten collinear starts. The list's distances and energies, per Ti, are from rougher runs with fewer k-points, on the structure relaxed from parallel spins. With the full k-points, and relaxed only where that promised a gain, this state lies 0.3 meV per Ti below parallel spins. Relaxing this order promised next to no gain, so its structure is the one to which the parallel start relaxed. The list leaves out further states, from +33 up."]}}